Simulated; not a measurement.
{"formula": "PbPaF6", "space_group": "Fm-3m", "property": "magnetic ordering temperature, exchange couplings and magnons", "method": {"name": "r²SCAN fit to collinear orders' energies, with a classical Monte Carlo", "program": "The DFT code and UppASD 6.0.2", "known_error": "Our tests had too few crystals with such spins to give its error."}, "notes": ["These values belong to the calculated collinear order, which may well not be the real one, and another order would have others.", "The couplings are from the energies of collinear orders, with the relaxed crystal held. 10 runs were made, in cells of up to 32 atoms. The k-meshes have 12 to 36 points.", "The Curie–Weiss temperature is much rougher than an ordering temperature, and can have the wrong sign where couplings compete.", "With the same couplings, quantum spins S would have mean-field and Curie–Weiss temperatures (S + 1)/S times as large as these classical ones.", "The remaining notes are on the crystal's structure and ground state.", "Few compounds of Pa have been made, so a missing competing phase is likelier than usual.", "A partly filled 5f shell has several states in r²SCAN, and a calculation can end in one that is up to 0.1 eV per atom above the lowest, with another gap and another ranking of the magnetic orders.", "r²SCAN puts the filled 5f levels of protactinium too high and the empty ones too low, so the real gap may be much wider than r²SCAN's, as it was by 1.5 to 2 eV in our tests of three dioxides.", "With spin–orbit coupling a gap in r²SCAN is usually too narrow, so it needn't be nearer the real one than the gap without.", "r²SCAN can choose the wrong magnetic order, or give one to a crystal that really has none."], "caution": "Some of these results are doubtful; see the notes after them.", "structure": {"cell": {"a": 9.316}, "sites": [["Pb", "4a", 0, 0, 0], ["Pa", "4b", 0.5, 0.5, 0.5], ["F", "24e", 0.2636, 0, 0]], "relaxed_in": "r²SCAN", "starting_structure": "a calculated one from the Open Quantum Materials Database"}, "values": {"curie_temperature_K": null}, "ground_state": {"method": "r²SCAN", "program": "dft", "energy_above_hull_meV_per_atom": 72, "magnetic_order": "ferromagnetic", "kind_of_order_is_decided_in_this_method": false}, "notes_on_the_results": {"notes": ["Because of the f moments of Pa, none of the figures below is given as a value.", "They are fitted to E = −Σ J e·e over pairs of unit vectors, so a positive J favours parallel spins. There are 2 couplings, out to 9.3 Å, which take in those of longer bonds. The fit misses the energies by 0.00 meV per spin, where those energies span 0.08 meV per spin. The spins are Pa 1.0 μB, by the orders' net moments. Spin–orbit coupling is left out, and the functional describes the f moments of Pa badly, so what follows may be far from the truth. One of the orders lies 0.08 meV per spin below the calculated order.", "The chief couplings in meV, each with the first atom's number of such neighbours: Pa–Pa 0.00 (12 at 6.59 Å), −0.01 (6 at 9.32 Å).", "All of one atom's couplings add up to: Pa −0.09 meV.", "Cooled in UppASD, the model ends in a spiral or canted state, 0.08 meV per spin below this order. In that state the Pa–Pa pairs at 6.59 Å that are parallel in this order have a mean cosine of 0.00, and the Pa–Pa pairs at 9.32 Å that are parallel in this order have a mean cosine of −1.00.", "In a classical Monte Carlo (UppASD) the cooled state orders at 0.18 K, against 0.25 K in mean field. That state isn't the collinear order that was calculated. The order's stiffness depends on distant couplings, which stand in for all longer ones, so the Monte Carlo's figure is rough. The Curie–Weiss temperature is −0.35 K for these classical spins.", "The remaining notes are on the crystal's structure and ground state.", "The ground state's moments on protactinium are the spins alone, without the orbital moments that spin–orbit coupling brings. The real moments on protactinium, and their order, may be quite different, or they may vanish.", "The magnetic order is undecided, since the lowest states are too close to rank with confidence.", "The gap depends on the order: in r²SCAN and on the same k-points, another state, with opposed spins and no net moment, has a gap that is 0.13 eV wider."]}, "run_times": {"this_property": ["r²SCAN single point, 8 runs (spin-polarised): from 17 s (16 atoms, 36 k-points) to 60 s (32 atoms, 12 k-points) on 4 vCPUs (Intel Xeon), summing to 4.5 min.", "r²SCAN single point, 2 runs (32 atoms, 12 k-points, spin-polarised): 12 to 16 s each on 16 vCPUs (Intel Xeon).", "UppASD, classical Heisenberg Monte Carlo temperature scan with the model's ground state (1 spin and 9 couplings per cell, supercells of some thousands of spins): 19 s on 16 vCPUs (Intel Xeon).", "Together these used 30 vCPU-minutes."]}}